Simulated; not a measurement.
{"formula": "WNiP", "space_group": "P-62m", "property": "electric field gradients and quadrupole couplings", "method": {"name": "r²SCAN", "program": "our DFT code", "known_error": "In our tests on 74 crystals, 83 quadrupole couplings of various elements lay typically 10% from the measured ones, and within 25% four times in five, though small ones can be far off."}, "notes": ["The gradients are for atoms at rest. Vzz is the tensor's principal value of largest size. A coupling is the size of eQVzz/h, for the isotope's tabulated quadrupole moment Q (Stone, IAEA, INDC(NDS)-0833, 2021). A site's number counts its element's sites in the structure's order.", "Spin–orbit coupling is left out, which can move the gradients at and beside W. In our tests it moved some heavy elements' by next to nothing, and Bi's in Bi₂Se₃ by over half.", "The gradient at Ni is less sure than the known error says. In our repeats of gradients over 0.3 × 10²¹ V/m² that passed our other checks, our DFT code's and VASP's sizes differed by over a quarter at 17 of 48 sites of Ni and 12 of 44 of Ir, against 4% of all others.", "We haven't compared a gradient at W with measurement, so the known error doesn't cover it."], "caution": "Some of these results are doubtful; see the notes after them.", "values": {"sites": {"W": {"Vzz_1e21_V_per_m2": -17.5, "asymmetry": 0.95}, "Ni": {"Vzz_1e21_V_per_m2": 0.44, "asymmetry": 0.69, "Vzz_axis": "at right angles to c", "isotope": "61Ni", "quadrupole_coupling_size_MHz": 1.73, "highest_NQR_line_MHz": 0.93}, "P1": {"Vzz_1e21_V_per_m2": 5.65, "asymmetry": 0.0}, "P2": {"Vzz_1e21_V_per_m2": -0.42, "asymmetry": 0.0}}}, "structure": {"cell": {"a": 5.791, "c": 3.769}, "sites": [["W", "3f", 0.4144, 0, 0], ["Ni", "3g", 0.7473, 0, 0.5], ["P", "1a", 0, 0, 0], ["P", "2d", "1/3", "2/3", 0.5]], "relaxed_in": "r²SCAN", "starting_structure": "a calculated one from the Materials Project"}, "ground_state": {"method": "r²SCAN", "program": "our DFT code", "energy_above_hull_meV_per_atom": 52, "magnetic_order": "none"}, "notes_on_the_results": {"notes": ["By Löwdin's projections, Ni's d orbitals hold 8.88 electrons, and dxy + dx²−y² − (dxz + dyz)/2 − dz² is +0.01, with z along the axis of Vzz. These counts move charge from anions to cations, so they compare only between sites with like neighbours, and to about 0.03 electron. A positive imbalance makes Vzz more positive, but uneven p orbitals, which aren't counted, often outweigh it.", "At W, P1 and P2, a coarser mesh of k-points may change the gradient by up to a quarter, or by 0.04 × 10²¹ V/m² where it is small.", "Where the asymmetry is near 1, Vzz's sign and axis say little.", "The remaining notes are on the crystal's structure and ground state.", "Learned potentials relaxed some other structures of this formula and put them higher, and DFT didn't calculate them, so one may still be lower."]}, "run_times": {"this_property": ["Our DFT code, r²SCAN single point with electric field gradients (9 atoms, 4,312 k-points): 19 s on 16 vCPUs (AMD EPYC).", "Our DFT code, r²SCAN single point with electric field gradients (9 atoms, 2,057 k-points): 59 s on 4 vCPUs (Intel Xeon).", "Our DFT code, r²SCAN single point (9 atoms, 1,053 k-points): 33 s on 4 vCPUs (AMD EPYC).", "Together these used 11 vCPU-minutes."]}}